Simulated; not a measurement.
{"formula": "YVO4", "space_group": "I4_1/a", "property": "orbital make-up of the electronic states", "method": {"name": "r²SCAN, with Löwdin's projections of the states", "program": "our DFT code", "known_error": "In our tests on 61 crystals, our DFT code and VASP agreed within 0.05 eV on a centre and 1 point on a share nine times in ten, but another choice of orbitals often changes a share by 10 to 60% of itself, and typically moves a centre by 0.1 eV, or by 0.3 for an early metal's d and 0.7 for a metal's p."}, "notes": ["Our DFT code projects the states on free atoms' orbitals, made orthogonal by Löwdin's method, and our own script averages over energy, so counts and shares are approximate.", "A shell's centre is the mean energy of the middle 80% of its filled states, over all its element's atoms, and its marks are the means around their 10% and 90% points. Its count includes its share of the bonds, so a formally empty shell has one too.", "What a shell has below the lowest energy that is counted, as in the 2s bands of N, O and F, is left out, so its count can be short.", "Energies are from the valence-band top, and states are counted down to −12 eV. A shell may have gaps between its marks, so its centre is a mean and needn't be a level. Weight in a distant band can pull a mark far out, and the centre too.", "The shares of the highest filled and the lowest empty state are means over any states that are degenerate with them. Those within 0.3 eV can differ, since a flatter band nearby can outweigh that state.", "The rest of the states lies in shells that aren't named, such as most elements' outer s, or in no orbital, as between the atoms. Most metals' empty p shells aren't projected on, so their neighbours' counts and shares take in part of that weight.", "The d shell of Y is wide enough to take in part of the neighbours' states, so its weight in the filled states can be too high.", "The remaining notes are on the crystal's structure and ground state.", "A real form can lie above another if it is made at high pressure or temperature. DFT can also misrank two forms, as r²SCAN puts rutile above anatase, and hcp Co above bcc.", "In our tests on thirteen oxides of pentavalent V, the gap in r²SCAN was from 13% narrower than the measured one to 30% wider, and more often wider."], "values": {"filled_shells": {"Y 4d": {"electrons_per_atom": 1.1, "centre_eV": -3.01, "lower_mark_eV": -4.2, "upper_mark_eV": -1.1}, "V 3d": {"electrons_per_atom": 2.9, "centre_eV": -3.33, "lower_mark_eV": -4.2, "upper_mark_eV": -1.9}, "O 2p": {"electrons_per_atom": 4.8, "centre_eV": -2.24, "lower_mark_eV": -4.0, "upper_mark_eV": -0.4}}, "shares_within_0.3_eV_of_the_valence_band_top_percent": {"O 2p": 96, "V 3d": 1, "Y 4d": 1, "the rest": 1}, "shares_within_0.3_eV_of_the_conduction_band_bottom_percent": {"V 3d": 71, "O 2p": 19, "Y 4d": 7, "the rest": 3}, "shares_of_the_highest_filled_state_percent": {"O 2p": 98, "the rest": 1}, "shares_of_the_lowest_empty_state_percent": {"V 3d": 76, "O 2p": 14, "Y 4d": 4, "the rest": 6}}, "structure": {"origin_choice": 2, "cell": {"a": 5.028, "c": 11.203}, "sites": [["Y", "4a", 0, 0.25, 0.125], ["V", "4b", 0, 0.25, 0.625], ["O", "16f", 0.1446, 0.0034, 0.2946]], "relaxed_in": "r²SCAN", "starting_structure": "a calculated one from the Open Quantum Materials Database"}, "ground_state": {"method": "r²SCAN", "program": "our DFT code", "energy_above_hull_meV_per_atom": 24, "magnetic_order": "none"}, "notes_on_the_results": {"notes": ["The remaining notes are on the crystal's structure and ground state.", "The crystal's relaxation began in space group C2/c with 12 atoms in the primitive cell, and ended within 0.03 Å of the higher symmetry of space group I4_1/a.", "The crystal lies 24 meV per atom above another structure of this formula, a measured one (COD 9009764) in space group I4_1/amd."]}, "run_times": {"this_property": ["Our DFT code, r²SCAN single point with density of states (12 atoms, 6×6×6 k-mesh, 12×12×12 k-mesh for the density of states): 14 s on 16 vCPUs (AMD EPYC)."]}}